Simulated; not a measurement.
{"formula": "Be(H2PO2)2", "space_group": "P4_12_12", "property": "point defect", "of": {"defect": "Ni on Be's site"}, "method": {"name": "r²SCAN+rVV10 supercell at one k-point, searched from several starting structures in PBEsol, corrected for its size, and set against HSE06's band edges", "program": "VASP 6.6.1, with our DFT code for the band edges and the permittivity, and pydefect 0.10.1 for the correction", "known_error": "Twenty-nine levels of Ti to Cu, nearly all in tetrahedral semiconductors, were 0.2 eV from measured ones on average, but both in gaps of over 3.5 eV were 0.8 too high; formation energies were 0.5 eV off for Schottky and Frenkel pairs, nearly all in halides, and a like calculation of neutral oxygen vacancies was 0.8 eV off."}, "notes": ["Charges from +2 to −2 were calculated, in a supercell of 176 atoms whose images lie 10.0 Å apart. There, at one mean-value k-point, away from Γ, VASP relaxed 29 defect structures with PBEsol, and then, with r²SCAN+rVV10, the best at each charge that the defect held. A relaxation stops, often at its first step in the second functional, once it is predicted to gain under 4 meV more in the first or 8 meV in the second, and that gain is counted. One that runs out of steps may have up to 50 meV left. The size correction (after Kumagai and Oba) uses a static permittivity of 3.9 to 4.2 by axis.", "An electron that might trap itself beside it wasn't sought. Only the nearest neighbours are listed, so longer bonds may be left out.", "The remaining notes are on the crystal's structure and ground state.", "The gap in r²SCAN+rVV10 is typically 20 to 30% too narrow, by our tests."], "caution": "Some of these results are doubtful; see the notes after them.", "structure": {"cell": {"a": 4.998, "c": 19.024}, "sites": [["Be", "4a", 0.01, 0.01, 0], ["H", "8b", 0.0075, 0.1623, 0.1851], ["H", "8b", 0.018, 0.4378, 0.3543], ["P", "8b", 0.0036, 0.4411, 0.1752], ["O", "8b", 0.0565, 0.2197, 0.9362], ["O", "8b", 0.0617, 0.7113, 0.9715]], "relaxed_in": "r²SCAN+rVV10", "starting_structure": "a measured one from the Crystallography Open Database"}, "values": {"stable_charges": null, "transition_levels": null, "formation_energy_with_fermi_level_at_valence_band_top_eV": null, "formation_energy_with_fermi_level_in_mid_gap_eV": null}, "ground_state": {"method": "r²SCAN+rVV10", "program": "our DFT code", "energy_above_hull_meV_per_atom": 32, "magnetic_order": "none"}, "notes_on_the_results": {"notes": ["The band edges are HSE06's, by our DFT code, 7.5 eV apart. Aligned by the mean electrostatic potential, HSE06's valence-band top lies 0.71 eV below r²SCAN+rVV10's, and its conduction-band bottom 0.39 eV above r²SCAN+rVV10's, whose gap is 6.42 eV with the supercell's settings. Unless it is said below, a deep level stays put while those edges move, so its depth changes by that edge's shift.", "The defect's levels aren't settled, since at a charge of +2, +1, −1 and −2 a run didn't finish or didn't settle.", "The study goes on without counting those runs of the defect, so none of the numbers below is settled. As the Fermi level rises through the gap, the defect's charge goes from +1 to 0, then −1, then −2. (+1/0) lies 1.26 eV above the valence-band top and 6.26 eV below the conduction-band bottom. (0/−1) lies 5.15 eV above the valence-band top and 2.37 eV below the conduction-band bottom. (−1/−2) lies 7.13 eV above the valence-band top and 0.39 eV below the conduction-band bottom.", "At a charge of 0, with two unpaired electrons and 89% of the atoms' spin on one Ni, it has 4 O at 1.93 Å, where Be had 4 O at 1.61 Å, and lies 0.3 Å off the site. At a charge of −1, with one unpaired electron and 94% of the atoms' spin on one Ni, it has 4 O at 2.01 to 2.05 Å, where Be had 4 O at 1.61 Å, and 6 O atoms have moved 0.6 to 0.7 Å off their sites. At a charge of +1, with three unpaired electrons and 71% of the atoms' spin on one Ni, it has 4 O at 1.83 Å, where Be had 4 O at 1.61 Å. At a charge of −2, it has 3 O at 1.84 to 2.15 Å, 1 P at 2.09 Å and 1 H at 2.14 Å, where Be had 4 O at 1.61 Å (of which 1 O is now 2.62 Å away), and lies 0.8 Å off the site, and one O atom has moved 1.1 Å away from the defect's site.", "Formation energy, not settled: 2.73 eV with the Fermi level in mid-gap (1.48 eV at the valence-band top and −0.02 eV at the conduction-band bottom), with chemical potentials, counted from the elements at 0 K, of −1.37 eV for Ni and −3.28 eV for Be, in equilibrium with solid PH₃ from our own calculations, solid BeP₂O₆ from the Materials Project, solid Be₃(PO₄)₂·2H₂O from the Materials Project, solid P₁₅H (structure by analogy) and solid NiP₃ from the Materials Project. By these energies the crystal can't form from H₂ and O₂ at 1000 K and 1 bar (−0.71 eV for H and −1.10 eV for O), so, of the growths that its competing phases allow, the one that needs the least of those gases is taken, whether or not it is the best. Where the energy is below zero, the defect would form until it had moved the Fermi level. These energies put the crystal 32 meV per atom above its competing phases of other formulas, so it is taken as level with them, which narrows the chemical potentials' range or fixes them.", "At a charge of −1 the defect can capture a hole from the valence-band top, which frees 5.15 eV. Its luminescence isn't settled, since its levels aren't, so these numbers are only for information. The atoms then move, by 5.8 amu^½ Å in mass-weighted distance, and give 0.95 eV to phonons, so the emission peaks at 4.20 eV. Of that relaxation, 0.19 eV is the correction for the cell's size, mostly for the ions' polarisation beyond it. The motion and its forces are only those within the cell. By the forces that set off that motion, the phonons' mean energy is 70 meV, and so the Huang–Rhys factor is 14. That makes the band 0.61 eV wide at half its height in the cold, and 0.65 eV at 300 K. The two states' parabolas cross 4.7 eV up, which is the classical barrier to capture without light. Any error in HSE06's gap passes into these energies.", "At a charge of +2, +1, 0, −1 and −2 at least one starting structure didn't settle, or rearranged the whole cell, and is left out. Where Ni has a partly filled d or f shell, its levels are less sure, since r²SCAN misplaces such a shell.", "The remaining notes are on the crystal's structure and ground state.", "Its volume ends 6% smaller than in the measured structure from which it began. The calculation leaves out thermal and zero-point expansion."]}, "run_times": {"this_property": ["Our DFT code, r²SCAN single point (44 atoms, 32 k-points): 18 s on 4 vCPUs (AMD EPYC).", "Our DFT code, r²SCAN single point (44 atoms, 98 k-points): 16 s on 16 vCPUs (AMD EPYC).", "Our DFT code, r²SCAN single point with band energies (44 atoms, 32 k-points, bands at 26 k-points): 21 s on 16 vCPUs (AMD EPYC).", "Our DFT code, r²SCAN single point with band energies (44 atoms, 32 k-points, bands at 3 k-points): 21 s on 4 vCPUs (AMD EPYC).", "Our DFT code, HSE06 single point (44 atoms, 16 k-points): 65 s on 16 vCPUs (Intel Xeon).", "Our DFT code, r²SCAN single point with band energies (44 atoms, 36 k-points, bands at 4 k-points): 23 s on 4 vCPUs (Intel Xeon).", "Our DFT code, r²SCAN DFPT Γ-point phonons, permittivity and Born charges with their ground state (44 atoms, 32 k-points, further k-points of its own for the field's response): 2.6 min on 16 vCPUs (Intel Xeon).", "pydefect, finite-size charge corrections, 18 runs: 2 to 5 s each on 4 vCPUs, summing to 59 s.", "Its runs, timed or not, include those on the perfect crystal, and any on an element, but not those behind its hull of competing phases."]}}